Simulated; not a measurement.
{"formula": "Bi2ZnB2O7", "space_group": "Pba2", "property": "the band gap in LAK, TASK, mTASK or HLE17, semilocal stand-ins for a hybrid", "method": {"name": "a meta-GGA made for gaps, starting from the crystal as relaxed in r²SCAN", "program": "VASP 6.6.1", "settings": {"functional": "HLE17"}, "run_in": "HLE17", "in_general": "Each meta-GGA is self-consistent on the ground state's structure and magnetic order, without spin–orbit coupling. In our tests against measured gaps, mean errors for s–p semiconductors and wide-gap insulators were: TASK +0.1 and −0.5 eV, mTASK +0.4 and +0.5, LAK −0.2 and −2.4, HLE17 −0.3 and −1.7, and r²SCAN −0.6 and −2.5. All were low for oxides with empty d shells, and TASK averaged −0.7 in oxides and fluorides. VASP gives the levels, and our own scripts find the band edges. Any check in GPAW calls Libxc through a wrapper of our own for LAK and HLE17, and makes some of its PAW files afresh.", "caveats": ["HLE17's authors scaled its exchange and correlation empirically, partly to match semiconductors' measured band gaps, and this crystal may have been among those used."]}, "values": {"band_gap_in_HLE17_in_eV": 3.55, "excess_of_the_least_direct_gap_over_the_band_gap_in_HLE17_in_eV": 0.15}, "structure": {"cell": {"a": 10.831, "b": 11.009, "c": 4.903}, "sites": [["Bi", "4c", 0.0155, 0.1873, 0.0023], ["Bi", "4c", 0.1801, 0.5326, 0], ["Zn", "4c", 0.2411, 0.2597, 0.5111], ["B", "4c", 0.015, 0.6271, 0.4575], ["B", "4c", 0.1159, 0.9802, 0.4974], ["O", "2a", 0, 0, 0.622], ["O", "2b", 0, 0.5, 0.3675], ["O", "4c", 0.0212, 0.6411, 0.7533], ["O", "4c", 0.0861, 0.2981, 0.3336], ["O", "4c", 0.1306, 0.672, 0.3158], ["O", "4c", 0.1346, 0.0234, 0.2424], ["O", "4c", 0.198, 0.9158, 0.6453], ["O", "4c", 0.2, 0.175, 0.8443]], "relaxed_in": "r²SCAN", "starting_structure": "a measured one from the Crystallography Open Database"}, "notes_on_the_results": {"notes": ["Band gap in HLE17, by VASP, on the structure that r²SCAN gave: 3.55 eV, indirect, from Γ to the zone-boundary point k = (0, 0, 0.5). The least direct gap is 3.69 eV, at the zone-boundary point k = (0, 0, 0.5). Here k is in the reciprocal axes of the conventional cell.", "Band gap in r²SCAN itself, by our DFT code in the ground state: 2.96 eV, indirect, from Γ to the zone-boundary point k = (0, 0, 0.5)."]}, "run_times": {"this_calculation": ["VASP, HLE17 ground state and band-edge search (48 atoms, 16 k-points): 48 min on 16 vCPUs (AMD EPYC)."]}}